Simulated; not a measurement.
{"formula": "MgMnSn4", "space_group": "I4/mcm", "property": "Bader charges", "method": {"name": "r²SCAN, with Bader's analysis of the density", "program": "our DFT code", "known_error": "In our tests on over 100 crystals, our DFT code's and VASP's mean charges of an element differed by 0.01 e in the median, and by about 0.3 e at most, in perchlorates, where our DFT code's match a calculation with all the electrons."}, "notes": ["A Bader charge is not an oxidation state: in a salt it's usually smaller, and in an alloy it also counts how the atoms share the space.", "Our own script averages the atoms' charges, and gives any maximum of the density on a bond between two like atoms of a non-metal or metalloid to those atoms.", "Electrons between the atoms, as in an electride, count as an atom's unless the density has a maximum there.", "The values leave out spin–orbit coupling.", "The remaining notes are on the crystal's structure and ground state.", "r²SCAN puts grey tin, the reference for Sn, about 0.1 eV per atom too far below white tin, the metal (against the real difference in Mehl et al., arXiv:2010.07168). So a metal's formation energy can be about 0.1 eV too high for each Sn atom, as our fit to measured intermetallics also finds, with a wide scatter. That changes its energy above the hull only where elemental Sn is a competing phase.", "r²SCAN can give a metal moments that are too large, or that the real one lacks, and can choose the wrong order."], "values": {"mean_charges_e": {"Mg": 1.54, "Mn": 0.12, "Sn": -0.42}, "mean_basin_volumes_Å3": {"Mg": 6.8, "Mn": 15.9, "Sn": 29.0}}, "structure": {"cell": {"a": 6.87, "c": 11.763}, "sites": [["Mg", "4c", 0, 0, 0], ["Mn", "4a", 0, 0, 0.25], ["Sn", "16l", 0.1572, 0.6572, 0.1386]], "relaxed_in": "r²SCAN", "starting_structure": "a calculated one from the Alexandria database"}, "ground_state": {"method": "r²SCAN", "program": "our DFT code", "energy_above_hull_meV_per_atom": 90, "magnetic_order": "antiferromagnetic"}, "repeats": [{"of": "Bader's analysis", "report": ["The program critic2 divided VASP's r²SCAN density of our DFT code's structure among the atoms by Bader's method.", "Bader charges, in e, as each element's mean: Mg +1.49, Mn +0.11 and Sn −0.40."]}], "run_times": {"this_property": ["Our DFT code, r²SCAN single point with Bader charges (12 atoms, 7×7×7 k-mesh, spin-polarised): 26 s on 16 vCPUs (AMD EPYC)."]}}